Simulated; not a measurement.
{"title": "COF₂ breaking the last Si–O back bond of (*O)SiF₃, on amorphous SiO₂ with 4.1 OH per nm² (after 2 HF), at site 1", "sort": "cleavage of the last back bond", "process": "chemical etching, by neutral molecules or atoms in a vacuum, with no ions, light or solvent", "equation": "(*O)SiF₃ + COF₂(g) → *OCOF + SiF₄(g)", "notation": "A star marks an atom that is bound to the rest of the solid, a dot a dangling bond, and (g) one molecule or atom in the gas.", "surface": "amorphous SiO₂ with 4.1 OH per nm². On the reacting Si atom, F took the place of OH. The surface had already been through (*O)₃SiF + HF(g) → (*O)₂SiF₂ + *OH. Then came (*O)₂SiF₂ + HF(g) → (*O)SiF₃ + *OH. Each earlier step gave the lowest such product that a search found, whatever its barrier. The values are those of this slab's site 1 alone, and a glass's other sites can differ widely, even with the same formula.", "molecules": ["COF₂, carbonyl fluoride"], "series": [{"series": "A molecule breaks one of a surface atom's bonds (the proton's relay: none; the surface: amorphous SiO₂ with 4.1 OH per nm²; the site: 1; the bond: to *O (a back bond); the atom's end groups: F₃; the atom's bonds to the solid: 1; the earlier steps: 2 × HF)", "what_changes": "the etchant", "here": "COF₂"}, {"series": "A molecule breaks one of a surface atom's bonds (the etchant: COF₂; the proton's relay: none; the atom's end groups: F₃; the atom's bonds to the solid: 1; the earlier steps: 2 × HF; the kind of bond: one to the solid)", "what_changes": "the surface and its site", "here": "amorphous SiO₂ with 4.1 OH per nm²; site 1; (*O)SiF₃; bond to *O (a back bond)"}, {"series": "A molecule breaks one of a surface atom's bonds (the etchant: COF₂; the proton's relay: none; the surface: amorphous SiO₂ with 4.1 OH per nm²; the site: 1; the atom's end groups at first: F; the kind of bond: one to the solid; the earlier steps' gas: HF)", "what_changes": "the number of earlier steps on that atom", "here": "2, (*O)SiF₃, bond to *O (a back bond)"}], "method": {"slab": "The slab was cut from a glass that the learned potential PET-MAD-S 1.6 quenched from the melt, and that r²SCAN+rVV10 relaxed to zero stress. Its lower part is held, and the cut bonds there are capped with H or OH. That potential chose which silanols to condense, and annealed the top, and r²SCAN+rVV10 then chose among several forms. For this record DFT relaxed all but the 34 held atoms of the slab's 104 (Si₂₉H₁₃O₅₉F₃), in a periodic cell of 12.05 by 12.04 Å at 91° (1.45 nm²) that is 25 Å high. The cell's sides and the held atoms' places were set beforehand, with our DFT code, another plane-wave PAW code.", "dft": "Plane-wave PAW DFT in VASP 6.6.1, with a cutoff of 500 eV, the Γ point alone, Gaussian smearing of 0.01 eV and a dipole correction. Each gas is one molecule in a box, at the same cutoff. The PAW datasets are VASP's C_GW_new, F_GW_new, H_GW, O_GW_new and Si, whose projectors are applied in real space on slabs. Structures were converged on r²SCAN+rVV10's own forces, to 0.03 eV/Å unless a doubt says otherwise, by our optimiser, in which a learned potential only chooses the next point. Each energy is then a single point from a fresh start, with its total moment held at a whole number. Where a closed shell on a slab had orbitals that polarise easily, or a narrow gap, a start with opposed moments was tried too, and a triplet if that won, if the gap was narrow or, in r²SCAN+rVV10, if one atom had filled and empty levels close together. A molecule with a small gap was tried at other total moments. Other methods began from r²SCAN+rVV10's moments, and on a slab kept an open shell's total. The lowest state is given, and that search can miss a lower one. The values in HSE06-D3(BJ), rev-vdW-DF2 and RPBE are such single points on r²SCAN+rVV10's structures, and not those methods' own minima or saddles. RPBE has no dispersion term, so can put a state that dispersion binds, as it does a large adsorbed molecule, far too high. Short launches in RPBE start each run, seed its spins, and print the charges of r²SCAN+rVV10's orbitals, which they then hold still. Their energies and forces, of which VASP can warn, aren't used. HSE06's exact exchange is on VASP's coarser grid (PRECFOCK = Fast), which by an estimate puts about 1% of such cases off by 0.02 to 0.05 eV, or over 10% of a small value.", "search": "Paths were searched with the potential PET-MAD (PET-MAD-S 1.6, learned from r²SCAN without spin), with D3(BJ) added. From 1 choice of reacting atoms it relaxed 179 poses with the bonds half made, tried to climb from 26 of them to saddles, and drove the bonds from 16 other starts, and found 16 paths, repeats included. One of the lowest paths was then tried in DFT. Each saddle has a negative curvature in DFT, and was followed down on both sides. A lower path, or another reaction altogether, may exist. Any barrier between the gas and the path's start wasn't searched for in DFT. Beside those counts, a second search from 40 new starts, with another learned potential, offered DFT no further path. The lowest product was also sought by a second search, from new starts.", "clusters": "A value “on a cluster” is the slab's in HSE06-D3(BJ), plus the named method's less HSE06-D3(BJ)'s on CH3F5O2Si2, which is cut from each structure around the reacting atoms, with H on its 3 cut bonds. A gas is its own cluster. Those runs are PySCF's, all-electron and scalar-relativistic (X2C), with density fitting and no counterpoise correction. The functionals are in x2c-TZVPPall with added diffuse functions, and the VV10 and rVV10 terms are evaluated on densities that were converged without them. CCSD(T) is on restricted Hartree–Fock orbitals in x2c-TZVPPall, with a frozen core, and without the empty natural orbitals that MP2 and HSE06 hardly fill. MP2 adds those orbitals and the step to x2c-QZVPPall with diffuse functions, without extrapolating. Whatever the cluster leaves out, such as most of a molecule's binding by dispersion, stays the hybrid's. As a test of the cut, the change from r²SCAN+rVV10 to HSE06-D3(BJ) in the barrier differs by 0.05 eV between cluster and slab, or 3% of that value. In six steps of deposition, ωB97M-V's values on a cluster lay a mean 0.07 eV (6%) from its values on the whole slab in our DFT code, mostly binding more, and 0.19 eV (25%) for one adsorption.", "zero_point_terms": "They are harmonic, from the vibrations of 10 atoms at and around the reacting bonds, with all the others held. DFT's are from central differences of 0.03 Å, which soften the turning of an X–H, so that a free H₂'s or HF's reads up to about 200i cm⁻¹. "}, "known_errors": ["Where 17 saddles from the same search were set against experiments, mostly for small molecules on silicon and metals, r²SCAN+rVV10's energy from the gas was off by 0.38 eV on average (70% of their mean size), and too low in 16. Against seven measured activation energies of eliminations from silanes, halodisilanes and germanes in the gas, r²SCAN+rVV10 with zero-point terms was off by 0.18 eV on average (8%), and missed our mark on the changes between like reactions (0.28 eV off, or about 100% of their mean size). On those molecules ωB97M-V (7%) and CCSD(T) (5%) met our marks. The highest step of one atom's removal didn't predict the measured activation energies of eight whole etches of Si and SiO₂, and missed our mark. Three of those, all by halogens or their atoms, had a stage for which no path to a stable product was found, and the other five were off by 0.8 eV on average (about 80%). These checks, and any counts of repeated searches, are from calculations in our DFT code, another code. The quickest 26 of 28 steps that were searched afresh in both codes had the same sort of outcome, though in one a search found only a part of the path. Their r²SCAN+rVV10 barriers and other energies differed by a mean 0.018 eV (under 2%), and by at most 0.05 eV but for two reaction energies (0.13 and 0.28 eV), whose searches probably found different products. The other 2 weren't compared.", "In a random 44 steps with a whole barrier, a harder search from another seed moved that by a mean 0.04 eV (3%), and lowered no highest saddle by over 0.05 eV, but in two it found only a barrier 0.3 or 0.5 eV (5 or 48%) higher. Of eight with a partial or stray path, it lowered one by 1.05 eV (75% of those barriers' mean). Of 11 with no barrier, it gave a saddle in one. ", "Energies are electronic ones, extrapolated to no smearing, with no zero-point, thermal or entropy terms and no spin–orbit coupling. They hold for this slab and coverage, and the slab's size wasn't varied for this case.", "A surface that earlier steps prepared may not be in its lowest form. "], "doubts": ["This is one patch of 1.5 nm² of one glass, whose sites differ from each other and from other patches'. It has strained small rings, and hollows about 5 Å deep."], "reacting_bonds": {"mechanism_searched": "The reacting Si atom gains F, and the O atom from which it parts gains COF.", "site_and_mechanism": "directly", "bonds_to_form": ["Si74–F107", "O78–C105"], "bonds_to_break": ["F107–C105", "Si74–O78"]}, "outcome": "One saddle was found on the path.", "values": [{"quantity": "barrier", "definition": "The energy of the saddle less that of the adsorbed complex. The path itself starts 0.08 eV above the latter, and no barrier between those two was calculated.", "eV": {"r²SCAN+rVV10": 1.72, "CCSD(T) on a cluster": 1.99, "HSE06-D3(BJ)": 1.92, "rev-vdW-DF2": 1.63, "RPBE": 1.97, "ωB97M-V on a cluster": 1.86}, "agreement": "The slab's 3 methods with dispersion span 0.29 eV, or 17% of r²SCAN+rVV10's value.", "zero_point_term_to_add_eV": {"r²SCAN+rVV10": -0.02}}, {"quantity": "saddle's energy from the gas", "definition": "The energy of the saddle less that of the reactants apart. It's negative where the saddle lies below the gas's level.", "eV": {"r²SCAN+rVV10": 1.23, "CCSD(T) on a cluster": 1.59, "HSE06-D3(BJ)": 1.52, "rev-vdW-DF2": 1.23, "RPBE": 2.02, "ωB97M-V on a cluster": 1.46}, "agreement": "The slab's 3 methods with dispersion agree on the sign, and span 0.29 eV, or 24% of r²SCAN+rVV10's value. RPBE, without dispersion, has the same sign as r²SCAN+rVV10.", "zero_point_term_to_add_eV": {"r²SCAN+rVV10": 0.01}}, {"quantity": "reverse barrier", "definition": "The energy of the saddle less that of the path's end.", "eV": {"r²SCAN+rVV10": 1.74, "CCSD(T) on a cluster": 2.05, "HSE06-D3(BJ)": 1.95, "rev-vdW-DF2": 1.68, "RPBE": 2.22, "ωB97M-V on a cluster": 1.89}, "agreement": "The slab's 3 methods with dispersion span 0.27 eV, or 16% of r²SCAN+rVV10's value.", "zero_point_term_to_add_eV": {"r²SCAN+rVV10": -0.02}}, {"quantity": "largest rise", "definition": "Each method's own largest rise from one state to a later one, between the reactants and the products, among the states that it calculated. In r²SCAN+rVV10 it's from the adsorbed complex to the saddle.", "eV": {"r²SCAN+rVV10": 1.72, "CCSD(T) on a cluster": 1.99, "HSE06-D3(BJ)": 1.92, "rev-vdW-DF2": 1.63, "RPBE": 2.02, "ωB97M-V on a cluster": 1.86}, "agreement": "The slab's 3 methods with dispersion span 0.29 eV, or 17% of r²SCAN+rVV10's value.", "zero_point_term_to_add_eV": {"r²SCAN+rVV10": -0.02}}, {"quantity": "adsorption energy", "definition": "The energy of the adsorbed complex less that of the reactants apart. It's negative where the gas binds, before it reacts. Only places near the reacting sites were searched.", "eV": {"r²SCAN+rVV10": -0.49, "CCSD(T) on a cluster": -0.4, "HSE06-D3(BJ)": -0.4, "rev-vdW-DF2": -0.4, "RPBE": 0.05, "ωB97M-V on a cluster": -0.41}, "agreement": "The slab's 3 methods with dispersion agree on the sign, and span 0.09 eV, or 18% of r²SCAN+rVV10's value. RPBE, without dispersion, has the opposite sign to r²SCAN+rVV10.", "zero_point_term_to_add_eV": {"r²SCAN+rVV10": 0.03}}, {"quantity": "reaction energy", "definition": "The energy of the products apart less that of the reactants apart. It's negative where the step releases energy. The surface after was relaxed from this path's end, and may not be in its lowest form.", "eV": {"r²SCAN+rVV10": -0.17, "CCSD(T) on a cluster": -0.18, "HSE06-D3(BJ)": -0.14, "rev-vdW-DF2": -0.21, "RPBE": -0.32, "ωB97M-V on a cluster": -0.14}, "agreement": "The slab's 3 methods with dispersion agree on the sign, and span 0.07 eV, or 41% of r²SCAN+rVV10's value. RPBE, without dispersion, has the same sign as r²SCAN+rVV10.", "zero_point_term_to_add_eV": {"r²SCAN+rVV10": 0.01}}, {"quantity": "reaction energy to the lowest product found", "definition": "The same equation's energy, to the lowest product of a separate search over sites and conformers, which a learned potential proposed and DFT relaxed. No path to that product was calculated. This case's series take this value. Its route or site: directly. In it O78 is bonded to C105 and Si71; C105 is bonded to O106, O78 and F108.", "eV": {"r²SCAN+rVV10": -0.48, "HSE06-D3(BJ)": -0.43, "rev-vdW-DF2": -0.5, "RPBE": -0.53}, "agreement": "The slab's 3 methods with dispersion agree on the sign, and span 0.07 eV, or 15% of r²SCAN+rVV10's value. RPBE, without dispersion, has the same sign as r²SCAN+rVV10."}, {"quantity": "reaction energy before anything leaves", "definition": "The energy of the path's end less that of the reactants apart.", "eV": {"r²SCAN+rVV10": -0.51, "CCSD(T) on a cluster": -0.46, "HSE06-D3(BJ)": -0.42, "rev-vdW-DF2": -0.45, "RPBE": -0.2, "ωB97M-V on a cluster": -0.43}, "agreement": "The slab's 3 methods with dispersion agree on the sign, and span 0.09 eV, or 18% of r²SCAN+rVV10's value. RPBE, without dispersion, has the same sign as r²SCAN+rVV10.", "zero_point_term_to_add_eV": {"r²SCAN+rVV10": 0.03}}, {"quantity": "desorption energy of what leaves", "definition": "The energy of the products apart less that of the path's end. It includes the surface's relaxation afterwards, and no barrier to it was searched for. In r²SCAN+rVV10 its surface after the step lies 0.31 eV above the lowest product found, so a better way to the gas may need up to that much less.", "eV": {"r²SCAN+rVV10": 0.33, "CCSD(T) on a cluster": 0.29, "HSE06-D3(BJ)": 0.28, "rev-vdW-DF2": 0.24, "RPBE": -0.12, "ωB97M-V on a cluster": 0.29}, "agreement": "The slab's 3 methods with dispersion agree on the sign, and span 0.09 eV, or 27% of r²SCAN+rVV10's value. RPBE, without dispersion, has the opposite sign to r²SCAN+rVV10.", "zero_point_term_to_add_eV": {"r²SCAN+rVV10": -0.02}}], "rate_constants": {"about": "log₁₀ of rates in s⁻¹ over one saddle at one site, by harmonic transition-state theory. Each takes its method's energies, and r²SCAN+rVV10's quantum vibrations of the atoms that the zero-point terms cover, with those under 50 cm⁻¹ raised to that. The spread is that of the methods with dispersion. It isn't the whole error, since tunnelling, other paths, anharmonic motion and the other atoms' entropy are left out. None is given where a barrier is too low for the theory, or from a molecule that the method binds by under 3kT. They haven't been checked against measurements, and aren't rates of growth or etching.", "tables": [{"of": "From the gas over the saddle. It's for a free site and an ideal gas at 1 Torr, and holds while adsorbed molecules mostly desorb again. None is given where they would mostly fill the site.", "rates": [{"celsius": 25, "log10_per_second": {"r²SCAN+rVV10": -21.2, "CCSD(T) on a cluster": -27.2, "HSE06-D3(BJ)": -26.1, "rev-vdW-DF2": -21.1, "RPBE": -34.6, "ωB97M-V on a cluster": -25.0}, "spread_in_decades": 6.1}, {"celsius": 250, "log10_per_second": {"r²SCAN+rVV10": -12.0, "CCSD(T) on a cluster": -15.4, "HSE06-D3(BJ)": -14.8, "rev-vdW-DF2": -12.0, "RPBE": -19.6, "ωB97M-V on a cluster": -14.2}, "spread_in_decades": 3.4}, {"celsius": 600, "log10_per_second": {"r²SCAN+rVV10": -6.9, "CCSD(T) on a cluster": -9.0, "HSE06-D3(BJ)": -8.6, "rev-vdW-DF2": -6.9, "RPBE": -11.5, "ωB97M-V on a cluster": -8.2}, "spread_in_decades": 2.1}]}, {"of": "From the adsorbed complex over the saddle. The molecule can desorb instead, so this doesn't rank gases by how readily they react.", "rates": [{"celsius": 25, "log10_per_second": {"r²SCAN+rVV10": -17.8, "CCSD(T) on a cluster": -22.4, "HSE06-D3(BJ)": -21.3, "rev-vdW-DF2": -16.3, "RPBE": null, "ωB97M-V on a cluster": -20.3}, "spread_in_decades": 6.1}, {"celsius": 250, "log10_per_second": {"r²SCAN+rVV10": -5.6, "CCSD(T) on a cluster": -8.2, "HSE06-D3(BJ)": -7.6, "rev-vdW-DF2": -4.7, "RPBE": null, "ωB97M-V on a cluster": -7.0}, "spread_in_decades": 3.5}, {"celsius": 600, "log10_per_second": {"r²SCAN+rVV10": 0.9, "CCSD(T) on a cluster": -0.6, "HSE06-D3(BJ)": -0.2, "rev-vdW-DF2": 1.5, "RPBE": null, "ωB97M-V on a cluster": 0.1}, "spread_in_decades": 2.1}]}, {"of": "Backwards from the path's end over the saddle. The molecule can desorb instead, so this doesn't rank gases by how readily they react.", "rates": [{"celsius": 25, "log10_per_second": {"r²SCAN+rVV10": -17.8, "CCSD(T) on a cluster": -23.1, "HSE06-D3(BJ)": -21.3, "rev-vdW-DF2": -16.8, "RPBE": null, "ωB97M-V on a cluster": -20.4}, "spread_in_decades": 6.3}, {"celsius": 250, "log10_per_second": {"r²SCAN+rVV10": -5.4, "CCSD(T) on a cluster": -8.5, "HSE06-D3(BJ)": -7.4, "rev-vdW-DF2": -4.9, "RPBE": null, "ωB97M-V on a cluster": -6.9}, "spread_in_decades": 3.6}, {"celsius": 600, "log10_per_second": {"r²SCAN+rVV10": 1.2, "CCSD(T) on a cluster": -0.6, "HSE06-D3(BJ)": 0.0, "rev-vdW-DF2": null, "RPBE": null, "ωB97M-V on a cluster": 0.3}}]}]}, "states": {"about": "All of these are r²SCAN+rVV10's, unless a key names another method. An atom's number is its place in the cell, and a bonded neighbour is any atom within about 1.3 times the sum of the covalent radii, which at a saddle can be a mere contact. Energies count from the surface before the step, with any arriving gas far away. An imaginary wavenumber is from DFT's curvature along a direction that the optimiser's model gave, so its size is roughly a lower limit. Stiff vibrations are the harmonic ones above 1300 cm⁻¹, of the atoms around the reacting bonds alone. A slab's gap and edges are those of the whole thin slab at its k-points, surface states and underside included, so they aren't the material's own. Where a molecule has no bound empty level, its LUMO is a state of its box. The dipole is the whole cell's, and is positive where its positive end is on top. Bader's charges are from VASP's smooth valence density, in basins that critic2 found, and in tests lay up to 0.23 e from those of our DFT code (about 6% of Si's, and 10% of H's). ", "in_order": [{"state": "the surface before the step", "is": "a minimum", "lengths_Å": {"Si74–O78": 1.6}, "bonded_neighbours_Å": {"Si74": "F100 1.56, F103 1.57, F101 1.57, O78 1.60", "O78": "Si74 1.60, Si71 1.63"}, "bader_charges_e": {"Si74": 3.29, "O78": -1.62}, "gap_eV": {"r²SCAN+rVV10": 6.43, "HSE06-D3(BJ)": 7.53}, "band_edges_from_the_vacuum_eV": {"r²SCAN+rVV10": {"highest_filled": -8.19, "lowest_empty": -1.76}, "HSE06-D3(BJ)": {"highest_filled": -9.13, "lowest_empty": -1.6}}, "dipole_e_Å": -0.34, "angles_deg": {"Si74–O78–Si71": 142}}, {"state": "the arriving gas", "is": "a molecule of COF₂", "lengths_Å": {"F107–C105": 1.32}, "stiff_vibrations_per_cm": [1967], "bonded_neighbours_Å": {"C105": "O106 1.17, F107 1.32, F108 1.32", "F107": "C105 1.32"}, "bader_charges_e": {"C105": 2.46, "F107": -0.65}, "homo_lumo_gap_eV": {"r²SCAN+rVV10": 7.49, "HSE06-D3(BJ)": 9.05}}, {"state": "the adsorbed complex", "is": "a minimum off the path, the lowest that was found with the gas whole, which may lie at another site", "energy_eV": -0.49, "lengths_Å": {"F107–C105": 1.31, "O106–H93": 2.07, "C105–O80": 2.74}, "stiff_vibrations_per_cm": [1935], "bonded_neighbours_Å": {"O80": "Si75 1.64, Si79 1.66", "H93": "O92 0.97", "C105": "O106 1.18, F107 1.31, F108 1.31", "O106": "C105 1.18", "F107": "C105 1.31"}, "bader_charges_e": {"O80": -1.62, "H93": 0.68, "C105": 2.48, "O106": -1.19, "F107": -0.65, "sum over the atoms from the gas": -0.01}, "gap_eV": {"r²SCAN+rVV10": 6.37, "HSE06-D3(BJ)": 7.56}, "dipole_e_Å": -0.35}, {"state": "the path's start", "is": "a minimum", "energy_eV": -0.41, "lengths_Å": {"Si74–F107": 5.17, "O78–C105": 3.58, "F107–C105": 1.31, "Si74–O78": 1.59}}, {"state": "the saddle", "is": "a saddle", "energy_eV": 1.23, "lengths_Å": {"Si74–F107": 1.9, "O78–C105": 1.64, "F107–C105": 1.6, "Si74–O78": 1.73}, "angles_deg": {"C105–F107–Si74": 97, "O78–Si74–F107": 74, "F107–C105–O78": 85, "Si74–O78–C105": 103}, "imaginary_wavenumber_per_cm": 286, "stiff_vibrations_per_cm": [1901], "bonded_neighbours_Å": {"Si74": "F100 1.57, F101 1.57, F103 1.61, F107 1.90, O78 1.73", "O78": "C105 1.64, Si71 1.72, Si74 1.73", "C105": "O106 1.18, O78 1.64, F108 1.32, F107 1.60", "F107": "C105 1.60, Si74 1.90"}, "bader_charges_e": {"Si74": 3.29, "O78": -1.4, "C105": 2.26, "F107": -0.66}, "gap_eV": {"r²SCAN+rVV10": 6.21, "HSE06-D3(BJ)": 7.36}, "dipole_e_Å": -0.49}, {"state": "the path's end", "is": "a minimum", "energy_eV": -0.51, "lengths_Å": {"Si74–F107": 1.56, "O78–C105": 1.3, "F107–C105": 4.36, "Si74–O78": 4.16}, "stiff_vibrations_per_cm": [1863], "bonded_neighbours_Å": {"Si74": "F107 1.56, F101 1.56, F100 1.57, F103 1.57", "O78": "C105 1.30, Si71 1.68", "C105": "O106 1.19, O78 1.30, F108 1.35", "F107": "Si74 1.56"}, "bader_charges_e": {"Si74": 3.3, "O78": -1.38, "C105": 2.4, "F107": -0.82}, "gap_eV": {"r²SCAN+rVV10": 6.36, "HSE06-D3(BJ)": 7.46}, "dipole_e_Å": -0.38}, {"state": "the surface after the step", "is": "a minimum", "lengths_Å": {"O78–C105": 1.3}, "stiff_vibrations_per_cm": [1869], "bonded_neighbours_Å": {"O78": "C105 1.30, Si71 1.68", "C105": "O106 1.19, O78 1.30, F108 1.35"}, "bader_charges_e": {"O78": -1.38, "C105": 2.39}, "gap_eV": {"r²SCAN+rVV10": 6.27, "HSE06-D3(BJ)": 7.37}, "band_edges_from_the_vacuum_eV": {"r²SCAN+rVV10": {"highest_filled": -7.92, "lowest_empty": -1.66}, "HSE06-D3(BJ)": {"highest_filled": -8.88, "lowest_empty": -1.52}}, "dipole_e_Å": -0.28}, {"state": "the leaving gas", "is": "a molecule of SiF₄", "lengths_Å": {"Si74–F107": 1.56}, "bonded_neighbours_Å": {"Si74": "F103 1.56, F101 1.56, F100 1.56, F107 1.56", "F107": "Si74 1.56"}, "bader_charges_e": {"Si74": 3.3, "F107": -0.82}, "homo_lumo_gap_eV": {"r²SCAN+rVV10": 10.5, "HSE06-D3(BJ)": 11.51}}]}, "structures": {"about": "Positions in Å of the reacting groups and the atoms that hold them, with the vacuum along +z. The minima and saddles are r²SCAN+rVV10's. The slab is periodic in its plane, so two bonded atoms may be printed a cell apart.", "the path's start": "Si71 10.75 0.33 14.53; Si74 8.90 0.82 16.92; O78 9.50 0.23 15.57; F100 7.77 -0.10 17.50; F101 10.03 0.88 18.01; F103 8.36 2.29 16.77; C105 10.77 -2.74 17.11; O106 9.73 -2.60 16.59; F107 11.13 -3.75 17.87; F108 11.77 -1.88 17.07", "the saddle": "Si71 11.02 0.38 14.45; Si74 9.66 1.39 17.08; O78 10.05 0.23 15.87; F100 8.21 1.62 17.62; F101 10.84 1.77 18.03; F103 9.75 2.62 16.04; C105 10.14 -1.18 16.71; O106 9.45 -2.08 16.38; F107 9.60 -0.30 17.94; F108 11.43 -1.25 17.01", "the path's end": "Si71 10.91 0.31 14.48; Si74 6.46 1.74 17.70; O78 9.73 0.18 15.66; F100 6.19 2.34 19.12; F101 8.00 1.48 17.58; F103 6.04 2.84 16.65; C105 9.76 -0.64 16.67; O106 8.86 -1.29 17.11; F107 5.63 0.43 17.57; F108 10.98 -0.69 17.25"}, "run_times": ["search for the lowest product with the learned potential PET-MAD and D3(BJ), 3 runs (102 to 108 atoms): 634 to 700 s each on 16 vCPUs (AMD EPYC, Intel Xeon).", "relaxations with the learned potential PET-MAD and D3(BJ) (104 atoms): 685 s on 8 vCPUs (Intel Xeon).", "search for the step's paths with the learned potential PET-MAD and D3(BJ) (108 atoms): 2,638 s on 16 vCPUs (AMD EPYC).", "starts for a second search with the learned potential PET-MAD and D3(BJ) (108 atoms): 477 s on 8 vCPUs (AMD EPYC).", "searches for saddles and their ends with a learned potential, and not DFT (108 atoms): 49 s on one shared H100.", "first guesses at the step's saddles with the learned potential PET-MAD and D3(BJ) (108 atoms): 546 s on 16 vCPUs (AMD EPYC).", "relaxations with a learned potential, and not DFT (103 atoms): 22 s on one shared H100.", "checks of the proposed structures with the learned potential PET-MAD and D3(BJ) (108 atoms): 51 s on 8 vCPUs (Intel Xeon).", "single points of a molecule or a capped cluster in HSE06-D3(BJ), ωB97M-V, r²SCAN+rVV10, in a triple-zeta basis, in PySCF, 7 runs (4 to 13 atoms): 21 to 104 s each on 8 vCPUs (AMD EPYC, Intel Xeon).", "CCSD(T) of a molecule or a capped cluster in a triple-zeta basis, with MP2 in a quadruple-zeta one, in PySCF, 4 runs (4 to 9 atoms): 21 to 85 s each on 8 vCPUs (AMD EPYC, Intel Xeon).", "CCSD(T) of a molecule or a capped cluster in a triple-zeta basis, with MP2 in a quadruple-zeta one, in PySCF, 3 runs (13 atoms): 781 to 1,299 s each on 16 vCPUs (AMD EPYC)."]}